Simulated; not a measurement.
{"formula": "Rb3Mn2Cl9", "space_group": "C2/c", "property": "orbital make-up of the electronic states", "method": {"name": "r²SCAN+U+rVV10 (U = 1.7 eV on Mn), with Löwdin's projections of the states", "program": "our DFT code", "known_error": "In our tests on eleven compounds of Cr to Ni, VASP's U, which acts on other orbitals than our DFT code's, gave the d states 1 to 9 points more of the valence edge, in one made the lowest empty state another band's, and moved the d states' centre up by up to 0.4 eV and the anion's p down by up to 0.6 in the five where those were compared, while another choice of orbitals often changes a share by 10 to 60% of itself."}, "notes": ["Our DFT code projects the states on free atoms' orbitals, made orthogonal by Löwdin's method, and our own script averages over energy, so counts and shares are approximate.", "A shell's centre is the mean energy of the middle 80% of its filled states, over all its element's atoms, and its marks are the means around their 10% and 90% points. Its count includes its share of the bonds, so a formally empty shell has one too.", "Energies are from the valence-band top, and states are counted down to −12 eV, or −17 for Rb 4p and Cl 3p. A shell may have gaps between its marks, so its centre is a mean and needn't be a level. Weight in a distant band can pull a mark far out, and the centre too.", "The U lowers the filled states of the shell that it acts on and raises the empty ones, so these figures depend on its size.", "The shares of the highest filled and the lowest empty state are means over any states that are degenerate with them. Those within 0.3 eV can differ, since a flatter band nearby can outweigh that state.", "The rest of the states lies in shells that aren't named, such as most elements' outer s, or in no orbital, as between the atoms. Most metals' empty p shells aren't projected on, so their neighbours' counts and shares take in part of that weight.", "These states are calculated without spin–orbit coupling, which would split Rb 4p.", "The remaining notes are on the crystal's structure and ground state.", "In our tests on five chlorides and bromides, the gap in r²SCAN with a U was up to 1.5 eV too narrow.", "r²SCAN+U+rVV10 can choose the wrong magnetic order, or give one to a crystal that really has none."], "caution": "The crystal's structure or ground state is in some doubt; see the notes after the results.", "structure": {"cell": {"a": 13.787, "b": 11.895, "c": 9.066, "beta": 99.21}, "sites": [["Rb", "4e", 0, 0.0882, 0.25], ["Rb", "8f", 0.1729, 0.413, 0.0927], ["Mn", "8f", 0.0996, 0.2548, 0.6639], ["Cl", "4e", 0, 0.5956, 0.25], ["Cl", "8f", 0.0755, 0.3352, 0.4334], ["Cl", "8f", 0.0933, 0.1711, 0.8942], ["Cl", "8f", 0.1501, 0.0888, 0.5786], ["Cl", "8f", 0.2494, 0.1535, 0.2384]], "relaxed_in": "r²SCAN+U+rVV10 (U = 1.7 eV on Mn)", "starting_structure": "a calculated one from the Alexandria database"}, "values": {"filled_shells": {"Rb 4p": {"electrons_per_atom": 6.0, "centre_eV": -9.08, "lower_mark_eV": -9.1, "upper_mark_eV": -9.0}, "Mn 3d": {"electrons_per_atom": 5.1, "centre_eV": -3.72, "lower_mark_eV": -4.7, "upper_mark_eV": -1.3}, "Cl 3p": {"electrons_per_atom": 5.6, "centre_eV": -2.02, "lower_mark_eV": -4.0, "upper_mark_eV": -0.7}}, "shares_within_0.3_eV_of_the_valence_band_top_percent": {"Cl 3p": 75, "Mn 3d": 23, "the rest": 2}, "shares_within_0.3_eV_of_the_conduction_band_bottom_percent": {"Cl 3p": 59, "Mn 3d": 38, "the rest": 3}, "shares_of_the_highest_filled_state_percent": {"Cl 3p": 77, "Mn 3d": 21, "the rest": 2}, "shares_of_the_lowest_empty_state_percent": {"Cl 3p": 56, "Mn 3d": 41, "the rest": 3}}, "ground_state": {"method": "r²SCAN+U+rVV10", "program": "our DFT code", "energy_above_hull_meV_per_atom": 28, "magnetic_order": "antiferromagnetic"}, "notes_on_the_results": {"notes": ["The highest energy at which Rb 4p holds most of the states is −8.95 eV, and the next band begins 4.00 eV above that.", "The remaining notes are on the crystal's structure and ground state.", "The crystal's relaxation began in space group R-3c with 28 atoms in the primitive cell, and didn't keep that symmetry.", "Against the structure on which the magnetic orders were first compared, the lowest one's relaxation strains the crystal by up to 2.0% and shifts atoms by up to 0.25 Å.", "The electrons with a U may settle in several states, and this is the lowest that a search found in this cell."]}, "run_times": {"this_property": ["Our DFT code, r²SCAN+U+rVV10 single point with density of states (56 atoms, 36 k-points, 140-point k-mesh for the density of states, spin-polarised): 8.5 min on 16 vCPUs (AMD EPYC)."]}}